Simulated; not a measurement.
{"formula": "K2LiAlF6", "space_group": "R-3m", "property": "relaxed structure and formation energy", "method": {"name": "r²SCAN", "program": "dft", "known_error": "On oxides and halides in our tests, it missed measured formation enthalpies by 0.07 eV per atom and volumes by 1% on average. Its competing phases and elements may have used any of our builds. Put on one zero, their energies agreed within 0.13 meV per atom in nine of ten, but about one magnetic run in fifty ended in another state."}, "notes": ["A learned potential took the relaxation's first steps, and DFT finished it. No distortion of lower symmetry was looked for, except any that an order of spins or orbitals brings, so the crystal may be unstable against one.", "The hull is built from a list of measured and predicted phases of these elements, in the same method. Most of those were relaxed by a learned potential and then loosely by DFT, which in a few left the potential's cell as it was.", "A label such as K1 counts that element's sites, in the structure's order.", "The formation energy is relative to bcc K, bcc Li, fcc Al and F₂ molecules.", "The gap of a halide in r²SCAN is typically 25 to 35% too narrow, by our tests."], "values": {"formation_energy_eV_per_atom": -3.488, "energy_above_hull_meV_per_atom": 5, "cohesive_energy_eV_per_atom": 4.7, "band_gap_eV": 8.6, "gap_is_direct": true, "least_direct_gap_eV": 8.6, "density_g_per_cm3": 3.04, "volume_Å3_per_atom": 12.36, "magnetic_order": "none", "dimensions_of_bonding": 3, "is_polar": false, "nearest_neighbours_Å": {"Al–F": 1.8, "Li–F": 1.94, "K–F": 2.73}, "neighbours": {"K1": "12 F (3 at 2.79, 6 at 2.80 and 3 at 2.88 Å) [KF₁₂ anticuboctahedron]", "K2": "12 F (3 at 2.73, 6 at 2.82 and 3 at 3.01 Å) [KF₁₂ cuboctahedron]", "Li": "6 F (3 at 1.94 and 3 at 2.13 Å) [LiF₆ octahedron, angles 72 to 101°]", "Al1 and Al2": "6 F at 1.80 to 1.82 Å [AlF₆ octahedron]", "F1 and F2": "1 Al at 1.80 to 1.82 Å, 1 Li at 1.94 to 2.13 Å and 4 K at 2.73 to 3.01 Å"}, "shortest_distances_of_other_pairs_Å": {"Li–Al": 2.65, "K–Li": 3.26, "K–Al": 3.4, "K–K": 3.84}, "lowest_mixture_of_other_formulas": [{"formula": "K2AlF5", "space_group": "Pnma", "share_of_atoms": 0.8, "formation_energy_eV_per_atom": -3.531, "structure_is_by_analogy": true}, {"formula": "LiF", "space_group": "Fm-3m", "share_of_atoms": 0.2, "formation_energy_eV_per_atom": -3.171, "structure_is_from": "the Materials Project"}], "energy_above_that_mixture_meV_per_atom": -29}, "measured": ["Measured at an unlisted temperature: a = 5.617 Å and c = 27.576 Å (Graulich et al., Zeitschrift für anorganische und allgemeine Chemie, 1998; COD 6000428). The relaxed volume is 1.6% smaller. In the measured cell, the relaxed fractional coordinates put every atom within 0.03 Å of its measured place.", "Measured on K2LiAlF6 (high-temperature form, P3m1): density 2.998 g/cm³ (single crystal, X-ray density, X-ray diffraction).", "Measured on K2LiAlF6 (high-temperature form, P3m1): density 2.996 g/cm³ (single crystal, directly measured density).", "Measured: volume 12.56 Å³/atom (diffraction)."], "structure": {"cell": {"a": 5.588, "c": 27.417}, "sites": [["K", "6c", 0, 0, 0.1276], ["K", "6c", 0, 0, 0.2814], ["Li", "6c", 0, 0, 0.4033], ["Al", "3a", 0, 0, 0], ["Al", "3b", 0, 0, 0.5], ["F", "18h", 0.1493, 0.8507, 0.4606], ["F", "18h", 0.1542, 0.8458, 0.0379]], "relaxed_in": "r²SCAN", "before_relaxation": {"source": "a measured one from the Crystallography Open Database", "space_group": "R-3m", "cell": {"a": 5.617, "c": 27.576}, "sites": [["K", "6c", 0, 0, 0.1278], ["K", "6c", 0, 0, 0.2806], ["Li", "6c", 0, 0, 0.4025], ["Al", "3a", 0, 0, 0], ["Al", "3b", 0, 0, 0.5], ["F", "18h", 0.1481, 0.8519, 0.461], ["F", "18h", 0.1528, 0.8472, 0.0376]]}}, "notes_on_the_results": {"notes": ["Through its 6 F, Li shares a face with 1 Al, and corners with 3 Al. Through its 6 F, Al1 shares corners with 6 Li. Through its 6 F, Al2 shares faces with 2 Li. That count leaves out K.", "The crystal lies 5 meV per atom above another structure of this formula, a measured one (COD 6000427) in space group Fm-3m. That structure has a formation energy of −3.493 eV per atom and 12.0 Å³ per atom, and is listed with 10 atoms in its primitive cell. On its own mesh of k-points, that structure's gap is 8.9 eV in r²SCAN.", "The relaxed crystal is itself among the listed phases, one from the Materials Project, and the Materials Project or the COD lists a sample in its space group.", "No moments survive from a start with parallel spins.", "The band gap is direct, at Γ."]}, "run_times": {"relaxation_and_ground_state": ["r²SCAN single point, 2 runs (20 atoms): 13 s (196 k-points) and 14 s (32 k-points, spin-polarised) on 4 vCPUs (AMD EPYC).", "r²SCAN relaxation (20 atoms, 32 k-points, 4 steps): 10 s on 4 vCPUs (AMD EPYC).", "r²SCAN single point with band energies, 2 runs (20 atoms, 32 k-points): 6 s (bands at 3 k-points) and 13 s (bands at 35 k-points) on 4 vCPUs (AMD EPYC).", "Together these used 3.7 vCPU-minutes."]}}